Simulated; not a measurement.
{"formula": "YPO4", "space_group": "I4_1/amd", "property": "the electronic and static permittivities, Born charges and optical vibrations at Γ", "method": {"name": "the dielectric response, starting from the crystal as relaxed in BLYP", "program": "our DFT code", "run_in": "BLYP", "as_run": ["Our DFT code calculated the response to a field and the vibrations at Γ by perturbation theory in BLYP, for the relaxed crystal."], "by_quantity": ["birefringence: BLYP, of the electrons alone, at long wavelengths; in size", "refractive index: BLYP, of the electrons alone, at long wavelengths"], "in_general": "Perturbation theory gives the electronic permittivity and, except in most magnets, the Born charges. Where it can't take the ground state's functional, another stands in. Harmonic vibrations give the ions' part. Against measurements, r²SCAN's electronic permittivity was typically 5% off (HSE06's 2%), at worst 31% high or 66% low, and the top frequency 3%. Across 120 crystals, r²SCAN's static permittivity was typically 4% off below 20, and 21% above. Our DFT code gives the electrons' response and force constants. A repeat uses VASP. Our own scripts take slopes where runs give only forces or Berry phases, impose symmetry and sum rules, find the modes, and apply Gonze and Lee's formulas."}, "notes": ["Our DFT code calculated the response to a field and the vibrations at Γ by perturbation theory in BLYP, for the relaxed crystal."], "values": {"electronic_permittivity": 3.23, "static_permittivity": 9.7, "refractive_index": 1.797, "birefringence": 0.12, "lowest_optical_vibration_at_Γ_in_cm⁻¹": 129, "highest_vibration_at_Γ_without_the_longitudinal_shift_in_cm⁻¹": 987, "highest_vibration_at_Γ_with_the_longitudinal_shift_in_cm⁻¹": 1114}, "structure": {"origin_choice": 2, "cell": {"a": 7.026, "c": 6.11}, "sites": [["Y", "4a", 0, 0.75, 0.125], ["P", "4b", 0, 0.25, 0.375], ["O", "16h", 0, 0.0768, 0.215]], "relaxed_in": "BLYP", "starting_structure": "a measured one from the Crystallography Open Database"}, "notes_on_the_results": {"notes": ["Electronic permittivity ε∞, with the ions held: 3.08 in the plane of a and b and 3.52 along c, with a mean of 3.23. Well below the gap and above the vibrations, the mean gives a refractive index of 1.797, and the birefringence is 0.120, with the higher index for a field along c.", "Born charges in e, as means over directions: Y +3.93, P +3.72 (principal values +3.34, +3.34 and +4.46), O −1.91 (principal values −2.92, −1.79 and −1.03).", "Static permittivity, with the ions free and the cell held: 9.33 in the plane of a and b and 10.5 along c, with a mean of 9.70. Of the 6.48 that the ions add to the mean, 3.33 comes from the vibration at 199 cm⁻¹ (kinetic energy 50% Y, 37% O and 13% P), 1.93 from that at 277 cm⁻¹ (49% Y and 45% O) and 0.56 from that at 917 cm⁻¹ (57% O and 43% P). The polar vibrations' mean frequency, weighted by what each adds and taken over inverse squares, is 240 cm⁻¹.", "Optical vibrations at Γ, without the longitudinal shift, run from 129 to 987 cm⁻¹, and number 33. The lowest one's kinetic energy is 100% O, and the highest one's 53% O and 46% P. With the field that a long polar wave brings, the highest frequency in any direction is 1114 cm⁻¹."]}, "run_times": {"this_calculation": ["Our DFT code, BLYP DFPT Γ-point phonons, permittivity and Born charges with their ground state (12 atoms, 4×4×4 k-mesh, 4×4×4 k-mesh for the density and further k-points of its own for the field's response): 19 s on 4 vCPUs (AMD EPYC)."]}}